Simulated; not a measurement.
{"formula": "Ba8PtO2", "space_group": "C2/m", "property": "orbital make-up of the electronic states", "method": {"name": "r²SCAN+rVV10, with Löwdin's projections of the states", "program": "our DFT code", "known_error": "In our tests on 61 crystals, our DFT code and VASP agreed within 0.05 eV on a centre and 1 point on a share nine times in ten, but another choice of orbitals often changes a share by 10 to 60% of itself, and typically moves a centre by 0.1 eV, or by 0.3 for an early metal's d and 0.7 for a metal's p."}, "notes": ["Our DFT code projects the states on free atoms' orbitals, made orthogonal by Löwdin's method, and our own script averages over energy, so counts and shares are approximate.", "A shell's centre is the mean energy of the middle 80% of its filled states, over all its element's atoms, and its marks are the means around their 10% and 90% points. Its count includes its share of the bonds, so a formally empty shell has one too.", "What a shell has below the lowest energy that is counted, as in the 2s bands of N, O and F, is left out, so its count can be short.", "Energies are from the Fermi level, and states are counted down to −12 eV, or −17 for Ba 5p. A shell may have gaps between its marks, so its centre is a mean and needn't be a level. Weight in a distant band can pull a mark far out, and the centre too.", "Densities of states are of both spins, and are converged to about 5%, except beside narrow peaks and in dips. Those at the Fermi level are averaged over about 0.1 eV, so beside a steep edge they take in its tail.", "The rest of the states lies in shells that aren't named, such as most elements' outer s, or in no orbital, as between the atoms. Most metals' empty p shells aren't projected on, so their neighbours' counts and shares take in part of that weight.", "The empty d shell of Ba is projected on for the shares, and not for the counts.", "The d shell of Ba is wide enough to take in part of the neighbours' states, so its weight at the Fermi level can be too high.", "These states are calculated without spin–orbit coupling, which would split Ba 5p and Pt 5d.", "The remaining notes are on the crystal's structure and ground state.", "r²SCAN+rVV10 can give a metal moments that are too large, or that the real one lacks, and can choose the wrong order."], "caution": "The crystal's structure or ground state is in some doubt; see the notes after the results.", "values": {"filled_shells": {"Ba 5p": {"electrons_per_atom": 5.9, "centre_eV": -14.31, "lower_mark_eV": -14.6, "upper_mark_eV": -13.8}, "Pt 5d": {"electrons_per_atom": 9.5, "centre_eV": -3.05, "lower_mark_eV": -3.2, "upper_mark_eV": -2.9}, "O 2p": {"electrons_per_atom": 5.3, "centre_eV": -3.91, "lower_mark_eV": -4.0, "upper_mark_eV": -3.7}}, "states_at_the_fermi_level_per_eV_per_atom": 0.61, "mean_states_per_eV_per_atom_in_ranges_from_the_fermi_level": {"−1.5 to 0 eV": 0.56, "−0.3 to 0 eV": 0.6, "0 to 0.3 eV": 0.61, "0 to 1.5 eV": 1.2}, "shares_at_the_fermi_level_percent": {"Ba 5d": 73, "O 2p": 2, "Pt 5d": 1, "the rest": 24}, "states_at_the_fermi_level_per_eV_per_atom_of_its_element": {"Ba 5d": 0.62, "Pt 5d": 0.058, "O 2p": 0.066}}, "structure": {"cell": {"a": 14.359, "b": 10.219, "c": 7.355, "beta": 92.36}, "sites": [["Ba", "4i", 0.1669, 0, 0.3041], ["Ba", "4i", 0.3596, 0, 0.7319], ["Ba", "8j", 0.1097, 0.1954, 0.7697], ["Pt", "2a", 0, 0, 0], ["O", "4i", 0.1948, 0, 0.6487]], "relaxed_in": "r²SCAN+rVV10", "starting_structure": "a calculated one from the Alexandria database"}, "ground_state": {"method": "r²SCAN+rVV10", "program": "our DFT code", "energy_above_hull_meV_per_atom": 27, "magnetic_order": "ferromagnetic", "kind_of_order_is_decided_in_this_method": false}, "notes_on_the_results": {"notes": ["Within 1.5 eV of the Fermi level the density of states, per eV and atom and averaged over about 0.1 eV, is highest (1.88) at +1.15 eV. Within 1.5 eV of the Fermi level it is lowest (0.24) at −1.25 eV.", "The remaining notes are on the crystal's structure and ground state.", "The magnetic order is undecided, since no order with opposed spins was tried."]}, "run_times": {"this_property": ["Our DFT code, r²SCAN+rVV10 single point with density of states, 2 runs (11 atoms, 5×5×5 k-mesh, 576-point k-mesh for the density of states, spin-polarised): 10 to 11 min each on 16 vCPUs (AMD EPYC).", "Our DFT code, r²SCAN+rVV10 single point with density of states, 2 runs (11 atoms, 392 k-points, 576-point k-mesh for the density of states, spin-polarised): 8.9 to 9.2 min each on 32 vCPUs (AMD EPYC).", "Our DFT code, r²SCAN+rVV10 single point with density of states, with its SCF unconverged, 2 runs (11 atoms, 392 k-points, 576-point k-mesh for the density of states, spin-polarised): 7.3 to 11 min each on 16 vCPUs (AMD EPYC).", "Together these used 20 vCPU-hours.", "Of these, the runs added for the analysis of the shells (methods run: r²SCAN+rVV10) used 11 vCPU-hours.", "Of these, the runs added for the analysis of the Fermi level (methods run: r²SCAN+rVV10) used 9.7 vCPU-hours.", "A calculation may also rest on runs that weren't added for it."]}}